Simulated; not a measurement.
{"series": "W(OH)F4* → WF4* + OH*, on the clean faces of conductors", "what_changes": "the face", "about": "These values are gathered from the members' own records, and the series may have further members that aren't given here. A pair of members is compared in the methods that have both. The methods disagree on it if two put it in opposite orders, each by more than any stated margin, and it's otherwise too close to tell if one is within that margin. Signs are counted likewise. A percentage is null where the mean size is within the margin. Agreement between methods doesn't show that they're right.", "quantities": [{"quantity": "the reaction's energy, in eV", "methods_and_checks": ["Plane-wave PAW DFT. rev-vdW-DF2 made the structures and vibrations, from starts that learned potentials proposed, and r²SCAN+rVV10, optB88-vdW and RPBE are single points on those structures. optB88-vdW is close kin to rev-vdW-DF2, so their agreement shows little, and RPBE has no dispersion, so it binds large fragments too weakly. A star marks what is adsorbed. Each fragment is alone in its cell on a clean face, where a film that grows is crowded and rough. Energies are electronic, with no zero-point energy unless they say so. Against 9 binding energies of H, O and small molecules on Ru, Rh and Ir, derived from measurements, the mean absolute error was 0.33 eV (29% of the mean size) in rev-vdW-DF2, 0.49 (43%) in r²SCAN+rVV10, 0.33 (29%) in optB88-vdW and 0.29 (25%) in RPBE. In rev-vdW-DF2, all of them were too strong. RPBE's error is mostly that of NH₃ and two alkanes, which it binds too weakly or not at all. In rev-vdW-DF2, 7 differences between them of over 0.2 eV (0.61 on average) were 25% off, and 100% had the right sign. So rev-vdW-DF2 missed our pass mark (0.2 eV and 25%, with differences under 50% off and 85% right in sign). Trends between faces are barely tested. No measured case had a halogen, a precursor or a large ligand, or was on Mo or a compound. In all 26 whole reactions that were checked against tabulated enthalpies (of metal halides, carbonyls and RuO₄), all four methods put the way from the gaseous precursor to the film too far uphill, by a mean 1.6 to 1.9 eV a molecule (47% to 57% of the mean size). Their spread doesn't show this error, and how it's shared among the steps is unknown."], "members": [{"member": "W(110)", "rev-vdW-DF2": -0.49, "r²SCAN+rVV10": -0.57, "optB88-vdW": -0.49, "RPBE": -0.46}, {"member": "tetragonal WSi₂(112)", "rev-vdW-DF2": -0.2, "r²SCAN+rVV10": -0.11, "optB88-vdW": -0.22, "RPBE": -0.52}], "agreement": {"margin": 0.05, "all methods but RPBE": {"on_each_member's_sign": {"agree": 2, "disagree": 0}, "on_each_pair's_order": {"agree": 1, "disagree": 0}}, "all methods": {"on_each_member's_sign": {"agree": 2, "disagree": 0}, "on_each_pair's_order": {"agree": 0, "disagree": 1}}, "r²SCAN+rVV10 against rev-vdW-DF2": {"on_each_member's_sign": {"agree": 2, "disagree": 0}, "on_each_pair's_order": {"agree": 1, "disagree": 0}, "mean_difference": 0.005, "mean_absolute_difference_as_percent_of_the_mean_size": 24.6, "mean_absolute_difference_in_changes_between_members_as_percent_of_their_mean_size": 58.6}, "optB88-vdW against rev-vdW-DF2": {"on_each_member's_sign": {"agree": 2, "disagree": 0}, "on_each_pair's_order": {"agree": 1, "disagree": 0}, "mean_difference": -0.01, "mean_absolute_difference_as_percent_of_the_mean_size": 2.9, "mean_absolute_difference_in_changes_between_members_as_percent_of_their_mean_size": 6.9}, "RPBE against rev-vdW-DF2": {"on_each_member's_sign": {"agree": 2, "disagree": 0}, "on_each_pair's_order": {"agree": 0, "disagree": 1}, "mean_difference": -0.145, "mean_absolute_difference_as_percent_of_the_mean_size": 50.7, "mean_absolute_difference_in_changes_between_members_as_percent_of_their_mean_size": 120.7}}}, {"quantity": "the barrier, as the rise from the reactants to the highest of them, the top and the products, in eV", "methods_and_checks": ["Plane-wave PAW DFT. rev-vdW-DF2 made the structures and vibrations, from starts that learned potentials proposed, and r²SCAN+rVV10, optB88-vdW and RPBE are single points on those structures. optB88-vdW is close kin to rev-vdW-DF2, so their agreement shows little, and RPBE has no dispersion, so it binds large fragments too weakly. A star marks what is adsorbed. Each fragment is alone in its cell on a clean face, where a film that grows is crowded and rough. Energies are electronic, with no zero-point energy unless they say so. Against 15 barriers of small molecules on Ru, Rh, Ir and NiAl, derived from measurements (three are those of functionals that match molecular beams, one of them RPBE), the mean absolute error was 0.41 eV (46% of the mean size) in rev-vdW-DF2, 0.50 (55%) in r²SCAN+rVV10, 0.35 (39%) in optB88-vdW and 0.16 (18%) in RPBE. On average rev-vdW-DF2 put the 7 from the gas 0.56 eV (77%) too low, the 5 splittings on the surface 0.29 eV (31%) too low and the 3 recombinations 0.28 eV (22%) too high. In rev-vdW-DF2, 29 differences between them of over 0.2 eV (0.87 on average) were 58% off, and 86% had the right sign. So rev-vdW-DF2 missed our pass mark (0.2 eV and 25%, with differences under 50% off and 85% right in sign). RPBE met it. Trends between faces are barely tested. No measured case had a halogen, a precursor or a large ligand, or was on Mo or a silicide. In all 26 whole reactions that were checked against tabulated enthalpies (of metal halides, carbonyls and RuO₄), all four methods put the way from the gaseous precursor to the film too far uphill, by a mean 1.6 to 1.9 eV a molecule (47% to 57% of the mean size). Their spread doesn't show this error, and how it's shared among the steps is unknown."], "members": [{"member": "W(110)", "rev-vdW-DF2": 0.13, "r²SCAN+rVV10": 0.11, "optB88-vdW": 0.13, "RPBE": 0.21}, {"member": "tetragonal WSi₂(112)", "rev-vdW-DF2": 0.23, "r²SCAN+rVV10": 0.29, "optB88-vdW": 0.23, "RPBE": 0.12}], "agreement": {"margin": 0.05, "all methods but RPBE": {"on_each_member's_sign": {"agree": 2, "disagree": 0}, "on_each_pair's_order": {"agree": 1, "disagree": 0}}, "all methods": {"on_each_member's_sign": {"agree": 2, "disagree": 0}, "on_each_pair's_order": {"agree": 0, "disagree": 1}}, "r²SCAN+rVV10 against rev-vdW-DF2": {"on_each_member's_sign": {"agree": 2, "disagree": 0}, "on_each_pair's_order": {"agree": 1, "disagree": 0}, "mean_difference": 0.02, "mean_absolute_difference_as_percent_of_the_mean_size": 22.2, "mean_absolute_difference_in_changes_between_members_as_percent_of_their_mean_size": 80.0}, "optB88-vdW against rev-vdW-DF2": {"on_each_member's_sign": {"agree": 2, "disagree": 0}, "on_each_pair's_order": {"agree": 1, "disagree": 0}, "mean_difference": 0.0, "mean_absolute_difference_as_percent_of_the_mean_size": 0.0, "mean_absolute_difference_in_changes_between_members_as_percent_of_their_mean_size": 0.0}, "RPBE against rev-vdW-DF2": {"on_each_member's_sign": {"agree": 2, "disagree": 0}, "on_each_pair's_order": {"agree": 0, "disagree": 1}, "mean_difference": -0.015, "mean_absolute_difference_as_percent_of_the_mean_size": 52.8, "mean_absolute_difference_in_changes_between_members_as_percent_of_their_mean_size": 190.0}}}]}